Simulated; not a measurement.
{"formula": "Dy3SbO3", "space_group": "C2/m", "property": "effective masses", "method": {"name": "r²SCAN without spin–orbit coupling or phonons, as the bare bands' conductivity masses, averaged over each edge's carriers at 300 K", "program": "Our DFT code and BoltzTraP2 26.3.1", "known_error": "We have no test with 4f electrons in the core, and in our tests against HSE06 with spin–orbit coupling, r²SCAN's mean masses were 8% off for the electrons of 12 semiconductors and 13% off for the holes of nine, which were mostly too light."}, "notes": ["A carrier's mass is the harmonic mean over directions.", "The distance to the next band is the least at one k-point, among the states within 0.1 eV of the edge.", "Spin–orbit coupling on its heavy atoms can change the masses markedly.", "Real 4f levels, which are left out, can lie within the gap, and then take the place of a band edge.", "Coordinates of k are in the reciprocal axes of the conventional cell.", "The remaining notes are on the crystal's structure and ground state.", "Dy is calculated as trivalent, with its 4f electrons held in the core, so their moment and levels are left out. Its PAW file is pslibrary's, regenerated with an added f projector that was set by agreement with VASP.", "The ground state's values with spin–orbit coupling are our DFT code's without it, plus the changes that VASP finds in r²SCAN, since our DFT code can't add it with our PAW files that hold 4f electrons in the core."], "caution": "Some of these results are doubtful; see the notes after them.", "structure": {"cell": {"a": 13.045, "b": 3.853, "c": 11.672, "beta": 118.55}, "sites": [["Dy", "4i", 0.1203, 0, 0.4414], ["Dy", "4i", 0.129, 0, 0.9001], ["Dy", "4i", 0.3442, 0, 0.7934], ["Sb", "4i", 0.3802, 0, 0.3189], ["O", "4i", 0.063, 0, 0.195], ["O", "4i", 0.3106, 0, 0.5908], ["O", "4i", 0.3376, 0, 0.9865]], "relaxed_in": "r²SCAN", "starting_structure": "a calculated one from the Materials Project"}, "values": {"electron_mass_mₑ": 2.6, "electron_masses_by_direction_mₑ": {"at 4° from [101]": 1.6, "along b": 2.5, "at 3° from [10−1]": 9.3}, "electron_density_of_states_mass_mₑ": 6.8, "effective_density_of_conduction_states_at_300_K_per_cm3": 4.4e+20, "conduction_bottom_at": "near k = (1, 0.33, 0)", "distance_to_the_next_conduction_band_eV": 0.27, "hole_mass_mₑ": 0.32, "hole_masses_by_direction_mₑ": {"along b": 0.11, "at 7° from [101]": 2.3, "along [10−1]": 6.5}, "hole_density_of_states_mass_mₑ": 1.4, "effective_density_of_valence_states_at_300_K_per_cm3": 4e+19, "valence_top_at": "zone-boundary point k = (0, 0, 0.5)", "distance_to_the_next_valence_band_eV": 0.06}, "ground_state": {"method": "r²SCAN", "program": "our DFT code", "energy_above_hull_meV_per_atom": 34, "magnetic_order_without_4f_moments": "none"}, "notes_on_the_results": {"notes": ["HSE06 puts the conduction bottom at zone-boundary point k = (0.5, 0.5, −0.5), so the electrons' masses may differ from these.", "The remaining notes are on the crystal's structure and ground state.", "At its size, the gap in r²SCAN is typically 20 to 40% too narrow, by our tests, and can be under half the real one."]}, "run_times": {"this_property": ["Our DFT code, r²SCAN single point with band energies, 6 runs (14 atoms, 108 k-points): from 8 s (bands at 64 k-points) to 21 s (bands at 320 k-points) on 16 vCPUs (AMD EPYC), summing to 92 s.", "Our DFT code, r²SCAN single point with band energies (14 atoms, 108 k-points, bands at 2 k-points): 14 s on 4 vCPUs (AMD EPYC).", "BoltzTraP2, band interpolation and Boltzmann transport (14 atoms, 4 bands, 616 irreducible k-points): 22 s on 4 vCPUs (Intel Xeon).", "Together these used 27 vCPU-minutes."]}}